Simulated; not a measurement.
{"formula": "LaYSb2O8", "space_group": "I-4", "property": "dielectric response", "method": {"name": "r²SCAN perturbation theory, at 0 K", "program": "dft", "known_error": "In our tests against measurements, in r²SCAN, electronic permittivities of main-group and closed-shell compounds were typically 4% too high (65 crystals), and static ones from 20 to 40 were 16% off (20, mostly measured at room temperature)."}, "notes": ["The indices and the reflectance, at normal incidence, hold well below the gap and above the vibrations, and the polarisability is by Clausius and Mossotti's relation. A single permittivity is a mean over directions, and the single index and the reflectance follow from the mean electronic permittivity. The principal indices are listed lowest first, and the birefringence is their spread.", "Tensors have x along a and y in the plane of a and b, and a Born tensor is that of the atom at its site's listed position, with a row for each direction of the field. An element's sites are numbered in the structure's order.", "The listed frequencies are harmonic, at Γ and transverse, with each degenerate set given once. Stability away from Γ wasn't calculated.", "The static permittivity is for a cell that keeps its shape, so it leaves out any part from a piezoelectric strain.", "The values leave out spin–orbit coupling.", "The remaining notes are on the crystal's structure and ground state.", "The gap in r²SCAN is typically 20 to 30% too narrow, by our tests."], "values": {"static_permittivity": 20.2, "electronic_permittivity": 4.07, "ionic_permittivity": 16.1, "refractive_index": 2.02, "principal_refractive_indices": [1.997, 2.027, 2.027], "birefringence": 0.03, "reflectance_below_the_gap": 0.114, "electronic_polarisability_Å3_per_formula_unit": 19.5, "static_permittivity_tensor": [[21.8, 0, 0], [0, 21.8, 0], [0, 0, 17.0]], "electronic_permittivity_tensor": [[4.11, 0, 0], [0, 4.11, 0], [0, 0, 3.99]], "born_charges_e": [{"site": "La", "mean": 4.29, "tensor": [[4.35, 0.1, 0], [-0.1, 4.35, 0], [0, 0, 4.16]]}, {"site": "Y", "mean": 4.07, "tensor": [[4.14, 0.12, 0], [-0.12, 4.14, 0], [0, 0, 3.95]]}, {"site": "Sb1", "mean": 4.4, "tensor": [[4.37, -0.11, 0], [0.11, 4.37, 0], [0, 0, 4.46]]}, {"site": "Sb2", "mean": 4.4, "tensor": [[4.36, -0.18, 0], [0.18, 4.36, 0], [0, 0, 4.48]]}, {"site": "O1", "mean": -2.15, "tensor": [[-2.13, -0.44, -0.04], [-0.46, -2.24, 0.28], [-0.03, 0.35, -2.08]]}, {"site": "O2", "mean": -2.14, "tensor": [[-2.02, -0.38, 0.01], [-0.4, -2.22, -0.33], [-0.03, -0.43, -2.18]]}], "infrared_active_frequencies_cm-1": [91, 113, 121, 133, 179, 201, 207, 214, 303, 325, 343, 394, 409, 437, 679, 682, 698, 716], "permittivity_that_each_adds": [0.02, 6.98, 0.91, 1.55, 0.3, 2.46, 0.97, 0.22, 0.24, 0.0, 1.07, 0.04, 0.46, 0.09, 0.18, 0.63, 0.0, 0.02], "other_optical_frequencies_cm-1": [227, 251, 301, 492, 725, 736], "highest_polar_longitudinal_frequency_cm-1": 780}, "structure": {"cell": {"a": 5.32, "c": 11.421}, "sites": [["La", "2a", 0, 0, 0], ["Y", "2c", 0, 0.5, 0.25], ["Sb", "2b", 0, 0, 0.5], ["Sb", "2d", 0, 0.5, 0.75], ["O", "8g", 0.1637, 0.2512, 0.4104], ["O", "8g", 0.1811, 0.7484, 0.8335]], "relaxed_in": "r²SCAN", "starting_structure": "a calculated one from the Alexandria database"}, "ground_state": {"method": "r²SCAN", "program": "dft", "energy_above_hull_meV_per_atom": 69, "magnetic_order": "none"}, "notes_on_the_results": {"notes": ["Of the 16.1 that the ions add to the mean permittivity, 6.98 comes from the vibration at 113 cm⁻¹ (kinetic energy 70% O, 15% Sb and 14% La), 2.46 from that at 201 cm⁻¹ (60% O and 28% La) and 1.55 from that at 133 cm⁻¹ (36% Sb, 27% O, 19% Y and 18% La). The polar vibrations' mean frequency, weighted by what each adds and taken over inverse squares, is 141 cm⁻¹.", "The lowest optical vibration's kinetic energy is 65% Sb, 14% La and 14% O, and the highest one's 100% O."]}, "run_times": {"this_property": ["r²SCAN DFPT Γ-point phonons, permittivity and Born charges with their ground state (12 atoms, 75 k-points, further k-points of its own for the field's response): 30 s on 16 vCPUs (Intel Xeon)."]}}